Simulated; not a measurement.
{"formula": "CaPd4Sb2", "space_group": "P4_2/mnm", "property": "orbital make-up of the electronic states", "method": {"name": "r²SCAN, with Löwdin's projections of the states", "program": "our DFT code", "known_error": "In our tests on 61 crystals, our DFT code and VASP agreed within 0.05 eV on a centre and 1 point on a share nine times in ten, but another choice of orbitals often changes a share by 10 to 60% of itself, and typically moves a centre by 0.1 eV, or by 0.3 for an early metal's d and 0.7 for a metal's p."}, "notes": ["Our DFT code projects the states on free atoms' orbitals, made orthogonal by Löwdin's method, and our own script averages over energy, so counts and shares are approximate.", "A shell's centre is the mean energy of the middle 80% of its filled states, over all its element's atoms, and its marks are the means around their 10% and 90% points. Its count includes its share of the bonds, so a formally empty shell has one too.", "Energies are from the Fermi level, and states are counted down to −12 eV, or −17 for Sb 5s and Sb 5p. A shell may have gaps between its marks, so its centre is a mean and needn't be a level. Weight in a distant band can pull a mark far out, and the centre too.", "Densities of states are of both spins, and are converged to about 5%, except beside narrow peaks and in dips. Those at the Fermi level are averaged over about 0.1 eV, so beside a steep edge they take in its tail.", "The rest of the states lies in shells that aren't named, such as most elements' outer s, or in no orbital, as between the atoms. Most metals' empty p shells aren't projected on, so their neighbours' counts and shares take in part of that weight.", "The empty d shell of Ca is projected on for the shares, and not for the counts.", "The d shell of Ca is wide enough to take in part of the neighbours' states, so its weight at the Fermi level can be too high.", "These states are calculated without spin–orbit coupling, which would split Sb 5p."], "structure": {"cell": {"a": 8.085, "c": 4.183}, "sites": [["Ca", "2a", 0, 0, 0], ["Pd", "8i", 0.1556, 0.5871, 0], ["Sb", "4f", 0.2795, 0.2795, 0]], "relaxed_in": "r²SCAN", "starting_structure": "a calculated one from the Alexandria database"}, "values": {"filled_shells": {"Pd 4d": {"electrons_per_atom": 9.4, "centre_eV": -3.02, "lower_mark_eV": -4.9, "upper_mark_eV": -1.4}, "Sb 5s": {"electrons_per_atom": 1.6, "centre_eV": -10.04, "lower_mark_eV": -10.9, "upper_mark_eV": -3.7}, "Sb 5p": {"electrons_per_atom": 3.7, "centre_eV": -3.66, "lower_mark_eV": -5.7, "upper_mark_eV": -0.5}}, "states_at_the_fermi_level_per_eV_per_atom": 0.5, "mean_states_per_eV_per_atom_in_ranges_from_the_fermi_level": {"−1.5 to 0 eV": 0.6, "−0.3 to 0 eV": 0.51, "0 to 0.3 eV": 0.42, "0 to 1.5 eV": 0.36}, "shares_at_the_fermi_level_percent": {"Pd 4d": 41, "Sb 5p": 37, "Ca 3d": 12, "Sb 5s": 2, "the rest": 8}, "states_at_the_fermi_level_per_eV_per_atom_of_its_element": {"Ca 3d": 0.41, "Pd 4d": 0.36, "Sb 5s": 0.035, "Sb 5p": 0.66}}, "ground_state": {"method": "r²SCAN", "program": "our DFT code", "energy_above_hull_meV_per_atom": 27, "magnetic_order": "none"}, "notes_on_the_results": {"notes": ["Within 1.5 eV of the Fermi level the density of states, per eV and atom and averaged over about 0.1 eV, is highest (0.98) at the lower end of that range. Within 1.5 eV of the Fermi level it is lowest (0.15) at +1.45 eV."]}, "run_times": {"this_property": ["Our DFT code, r²SCAN single point with density of states, 2 runs (14 atoms, 225 k-points, 1,024-point k-mesh for the density of states): 28 s each on 16 vCPUs (AMD EPYC).", "Of these, the runs added for the analysis of the shells (methods run: r²SCAN) used 7.5 vCPU-minutes.", "Of these, the runs added for the analysis of the Fermi level (methods run: r²SCAN) used 7.5 vCPU-minutes.", "A calculation may also rest on runs that weren't added for it."]}}